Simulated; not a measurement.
{"subject": "Segregation of Cu in place of Ru to the Σ7 (321)[-111] symmetric tilt boundary of RuAl (CsCl type)", "series": ["Guests in place of Ru at the Σ7 (321)[-111] symmetric tilt boundary of RuAl (CsCl type), in which the guest changes", "Cu in place of Ru at the grain boundaries of RuAl (CsCl type), in which the boundary changes"], "method": "Plane-wave PAW r²SCAN, at a cutoff of 450 eV, with no spin–orbit coupling, zero-point energy or entropy. The periodic cell has 180 sites and one guest for every 1.00 nm² of the boundary, 9.4 Å from its images. Its size is fixed, and its second boundary, whose atoms are held, is 12.2 Å away. The learned potential PET-MAD proposed forms at the boundary from 52 starts. r²SCAN relaxed 7 of those forms, mostly the likeliest to be lowest. The perfect crystal, in a cell of 128 sites, was searched likewise. Throughout, the perfect crystal included, the guest replaces one Ru atom. It may prefer another sort of site, which isn't compared here. A guest beside a vacancy wasn't tried, and a large one may lie lower there. Relaxations ran to 0.015 eV/Å, looser than the program's default, on 4 k-points with a Gaussian smearing of 0.25 eV. Each energy is a single point on 23 k-points, at a smearing of 0.15 eV, with a search for lower electronic states, extrapolated to no smearing. In those the program solves a few k-points and interpolates to the rest, which isn't its default, and the search's trials take a coarser mesh. The other cells' meshes are about as dense. The other methods are such single points on r²SCAN's lowest structures, scaled to their own volume of RuAl: PBEsol (360 eV, lengths × 0.9975) and RPBE (360 eV, lengths × 1.0131). Neighbours are an element's atoms up to 1.25 times as far as its nearest. A segregation energy is a form's energy less that of the guest's lowest form in the perfect crystal, so a negative one means that the boundary binds it. Whether the guest would dissolve or precipitate isn't tested.", "known_errors": "In our tests on 6 cases in conducting compounds, twice the area moved the lowest segregation energy by 0.03 eV on average (3% of the mean size, and at most 0.05 eV), and the change in the work of separation by 0.02 eV on average (2% of the mean size, and at most 0.03 eV). Harder searches on other potentials found a form over 0.05 eV lower, in the bulk or at the boundary, in 1 of 20 random cases, and on the faces in 1 of 20. The wider cells were of NiAl, RuAl and TiN, the searches were in those, ZrN and TaN, and neither had a silicide or an antisite.", "lab_check": "Too few measurements could be compared to pass or fail our segregation energies in conducting compounds. Against the only one, a loosely measured free energy in NiAl, r²SCAN bound the guest too strongly, by 438% of the measured size.", "clean_boundary": {"method": "r²SCAN", "crystal": "CsCl type", "sigma": 7, "disorientation_deg": 38.21, "energy_J_m2": 1.542, "excess_volume_A": 0.24, "work_of_separation_J_m2": 3.82, "roomiest_hole_radius_A": 1.94, "roomiest_hole_radius_in_the_bulk_A": 1.67, "repeat_in_coincidence_cells": 1, "found_by": "A search of 764 trials on interatomic potentials, ranked by the learned PET-MAD, varied the grains' slide, the boundary's number of atoms and its repeat, at the crystal's composition. r²SCAN relaxed the lowest candidates, and this is the lowest of those that ended soundly, or the simplest that ties with it."}, "in_the_perfect_crystal": [{"form": "in place of Ru", "r²SCAN": {"site_without_the_guest": {"neighbours": "8 Al at a mean 2.58 Å and 6 Ru at a mean 2.98 Å", "Voronoi_volume_A3": 13.3}, "guest_to_neighbours_A": {"Al": [2.64, 2.64, 2.64, 2.64, 2.64, 2.64, 2.64, 2.64], "Ru": [2.93, 2.93, 2.93, 2.93, 2.93, 2.93]}, "guest_Voronoi_volume_A3": 13.7, "largest_move_of_the_host_A": 0.06, "guest_Bader_charge_e": -0.72}}], "at_the_boundary": [{"form": "in place of Ru, on the plane (the tightest site)", "such_places_per_nm2": 3.0, "r²SCAN": {"site_without_the_guest": {"neighbours": "7 Al at a mean 2.55 Å and 5 Ru at a mean 2.84 Å", "Voronoi_volume_A3": 13.1}, "guest_to_neighbours_A": {"Al": [2.44, 2.45, 2.52, 2.54, 2.54, 2.54, 2.67], "Ru": [2.71, 2.75, 2.78, 2.83, 2.94]}, "guest_Voronoi_volume_A3": 12.7, "largest_move_of_the_host_A": 0.2, "guest_Bader_charge_e": -1.17, "segregation_energy_eV": -0.57}}, {"form": "in place of Ru, 2.1 Å from the plane", "such_places_per_nm2": 3.0, "r²SCAN": {"site_without_the_guest": {"neighbours": "7 Al at a mean 2.58 Å and 5 Ru at a mean 2.89 Å", "Voronoi_volume_A3": 13.6}, "guest_to_neighbours_A": {"Al": [2.47, 2.52, 2.56, 2.57, 2.62, 2.67, 2.7], "Ru": [2.64, 2.74, 2.8, 2.84, 3.07]}, "guest_Voronoi_volume_A3": 13.5, "largest_move_of_the_host_A": 0.12, "guest_Bader_charge_e": -0.77, "segregation_energy_eV": -0.24}}, {"form": "in place of Ru, 2.2 Å from the plane", "such_places_per_nm2": 3.0, "r²SCAN": {"site_without_the_guest": {"neighbours": "8 Al at a mean 2.60 Å and 6 Ru at a mean 3.00 Å", "Voronoi_volume_A3": 13.4}, "guest_to_neighbours_A": {"Al": [2.46, 2.55, 2.59, 2.6, 2.61, 2.7, 2.73], "Ru": [2.68, 2.74, 2.8, 2.88, 3.13]}, "guest_Voronoi_volume_A3": 13.7, "largest_move_of_the_host_A": 0.35, "guest_Bader_charge_e": -0.71, "segregation_energy_eV": -0.08}}, {"form": "in place of Ru, 1.4 Å from the plane", "such_places_per_nm2": 3.0, "r²SCAN": {"site_without_the_guest": {"neighbours": "7 Al at a mean 2.57 Å and 6 Ru at a mean 2.92 Å", "Voronoi_volume_A3": 13.4}, "guest_to_neighbours_A": {"Al": [2.49, 2.5, 2.59, 2.62, 2.64, 2.69, 2.72], "Ru": [2.66, 2.73, 2.83, 2.84, 2.94, 3.17]}, "guest_Voronoi_volume_A3": 13.5, "largest_move_of_the_host_A": 0.2, "guest_Bader_charge_e": -0.7, "segregation_energy_eV": -0.03}}, {"form": "in place of Ru, 1.2 Å from the plane", "such_places_per_nm2": 3.0, "r²SCAN": {"site_without_the_guest": {"neighbours": "7 Al at a mean 2.59 Å and 6 Ru at a mean 2.94 Å", "Voronoi_volume_A3": 13.8}, "guest_to_neighbours_A": {"Al": [2.52, 2.54, 2.58, 2.63, 2.68, 2.69, 2.7], "Ru": [2.65, 2.78, 2.84, 2.86, 2.94, 3.22]}, "guest_Voronoi_volume_A3": 13.7, "largest_move_of_the_host_A": 0.2, "guest_Bader_charge_e": -0.67, "segregation_energy_eV": 0.05}}, {"form": "in place of Ru, 2.9 Å from the plane", "such_places_per_nm2": 3.0, "r²SCAN": {"site_without_the_guest": {"neighbours": "8 Al at a mean 2.60 Å and 6 Ru at a mean 3.03 Å", "Voronoi_volume_A3": 13.5}, "guest_to_neighbours_A": {"Al": [2.52, 2.61, 2.62, 2.64, 2.64, 2.65, 2.66, 3.07], "Ru": [2.74, 2.81, 2.88, 2.97, 3.0]}, "guest_Voronoi_volume_A3": 14.0, "largest_move_of_the_host_A": 0.27, "guest_Bader_charge_e": -0.68, "segregation_energy_eV": 0.12}}, {"form": "in place of Ru, 0.2 Å from the plane (the roomiest site)", "such_places_per_nm2": 3.0, "r²SCAN": {"site_without_the_guest": {"neighbours": "8 Al at a mean 2.74 Å and 7 Ru at a mean 3.22 Å", "Voronoi_volume_A3": 15.6}, "guest_off_that_site_A": 0.37, "guest_to_neighbours_A": {"Al": [2.61, 2.64, 2.65, 2.66, 2.66, 2.77, 2.81], "Ru": [2.8, 2.92, 2.99, 3.04, 3.14]}, "guest_Voronoi_volume_A3": 15.8, "largest_move_of_the_host_A": 0.13, "guest_Bader_charge_e": -0.52, "segregation_energy_eV": 0.3}}], "lowest_form": {"segregation_energy_eV": {"r²SCAN": -0.57, "PBEsol": -0.62, "RPBE": -0.49}, "agreement": "The methods agree on the sign. In r²SCAN, PBEsol and RPBE the boundary binds the guest. They span 0.13 eV, or 21% of the largest."}, "cohesion": {"method": "The cell is parted at the weakest cut that was found for the clean boundary (others may be as weak) by 13 Å of vacuum, with a dipole correction, and relaxed. The change in the work of separation is the guest's energy on the faces less that in its lowest form at the boundary (Rice and Wang's measure), so a positive one strengthens it and a negative one embrittles it. This is ideal brittle parting, with no plasticity, and it matters only as far as the guest gathers there. r²SCAN relaxed 3 of the potential's forms on the faces.", "lab_check": "Too few measurements could be compared to pass or fail our changes to cohesion in conducting compounds. r²SCAN had the right sign for 0 of 2 guests that mechanical tests find to strengthen NiAl's boundaries, or for 2 of 2 with the guest left where the cut finds it. No other compound was checked.", "doubts": ["Some of these results are doubtful; see the notes after them."], "with_the_guest_in_its_lowest_form_on_or_just_under_either_face": {"form": "in place of Ru, 0.2 Å beneath the outermost plane of a face that ends in Al and Ru", "r²SCAN": {"site_without_the_guest": {"neighbours": "5 Al at a mean 2.59 Å and 3 Ru at a mean 2.79 Å"}, "guest_to_neighbours_A": {"Al": [2.44, 2.55, 2.56, 2.59, 2.7], "Ru": [2.73, 2.75, 2.8]}, "largest_move_of_the_host_A": 0.17, "guest_Bader_charge_e": -0.71, "change_in_work_function_eV": -0.02, "segregation_energy_eV": -0.8}, "change_in_work_of_separation_eV_per_guest": {"r²SCAN": -0.23, "PBEsol": -0.35, "RPBE": -0.37}, "at_this_coverage": {"r²SCAN": {"J_m2": -0.04, "percent_of_the_clean_work": -1.0}}, "agreement": "The methods agree on the sign. In r²SCAN, PBEsol and RPBE it lowers the work of separation of the boundary. They span 0.14 eV, or 38% of the largest."}, "with_the_guest_left_where_that_cut_finds_it": "the same form", "notes_on_the_results": {"doubts": ["In r²SCAN, on the faces, the cell without the guest is magnetic, which may be an artefact."]}}, "structure": {"about": "The lowest form at the boundary, relaxed in r²SCAN, in Å, from the guest outwards. The boundary is normal to z.", "cell": [[8.611, -6.444, 0.0], [6.889, 6.444, 0.0], [0.0, 0.0, 24.395]], "atoms": "Cu 0.00 0.00 0.00; Al -0.96 -0.44 2.21; Al -0.91 -0.55 -2.21; Al 0.95 1.85 -1.42; Al -2.54 -0.03 0.00; Al 0.89 -2.38 -0.08; Al 0.91 1.92 1.40; Al 2.67 -0.02 0.01; Ru 1.62 -0.48 2.11; Ru 1.68 -0.56 -2.11; Ru -1.61 1.83 -1.33; Ru -1.65 1.91 1.28; Ru -1.69 -2.41 -0.04; Ru 0.09 -2.69 2.76; Ru 0.04 1.31 -3.72; Ru 0.13 -2.80 -2.79; Ru 0.00 1.42 3.70; Ru 0.04 3.98 -0.06; Ru -3.47 -0.57 -2.15; Ru -3.52 -0.46 2.15; Ru 3.49 1.94 1.29; Ru 3.54 1.87 -1.32; Ru 3.46 -2.42 -0.05; Al -2.48 -2.71 2.84; Al -0.72 3.63 -2.86; Al -2.55 1.30 -3.72; Al -2.44 -2.81 -2.86; Al 0.82 -0.88 4.54; Al -2.54 3.96 -0.12; Al 2.57 1.40 3.70; Al 2.61 1.29 -3.72; Al -2.58 1.42 3.69; Al 0.88 -1.00 -4.54; Al -0.76 3.72 2.84; Al 4.17 -0.44 2.24; Al 2.69 -2.72 2.84; Al -0.83 -4.50 1.37; Al 4.24 -0.55 -2.22; Al -4.22 1.84 -1.40; Al 2.72 -2.80 -2.86; Al -0.79 -4.60 -1.39; Al -4.26 1.95 1.37; Al -4.27 -2.44 -0.12; Ru -1.75 -0.89 4.52; Ru -1.70 -1.01 -4.54; Ru 1.85 3.64 -2.84; Ru 1.78 -4.50 1.28; Ru 1.82 3.75 2.79; Ru 1.82 -4.56 -1.31; Ru -5.13 -0.04 0.03; Ru 5.23 -0.06 0.03; Ru -3.32 3.64 -2.82; Ru 3.41 -0.90 4.53; Ru -3.35 3.75 2.79; Ru 3.46 -1.01 -4.54; Al -0.83 -3.17 5.23; Al 0.94 3.15 -5.26; Al -0.82 0.84 -6.11; Al -0.87 0.97 6.09; Al -0.78 -3.29 -5.24; Al 0.89 3.27 5.24; Al 0.86 -5.03 3.70; Al -4.29 -1.00 -4.56; Al -4.34 -0.89 4.55; Ru -1.66 3.15 -5.27; Ru 1.74 -3.18 5.25; Ru 1.71 0.97 6.09; Ru 1.76 0.84 -6.10; Al 0.89 -5.15 -3.71; Ru -1.71 3.27 5.26; Ru 1.79 -3.30 -5.26; Ru -5.12 1.31 -3.71; Ru -5.16 1.42 3.69; Al -6.09 -0.55 -2.22; Ru 5.17 1.42 3.69; Ru 5.21 1.31 -3.71; Al -6.15 -0.44 2.24; Ru -3.43 -3.18 5.25; Ru -3.40 0.84 -6.10; Ru -0.04 -1.34 6.92; Ru -3.45 0.97 6.08; Ru 3.51 3.15 -5.26; Ru 0.02 5.43 -4.54; Ru 0.02 -1.47 -6.93; Ru 6.79 -0.46 2.15; Ru -0.04 5.55 4.53; Ru 6.85 -0.57 -2.14; Al -4.23 3.15 -5.25; Al 2.53 -1.34 6.92; Al 4.34 -3.17 5.23; Al 4.30 0.97 6.09; Al -2.63 -1.34 6.92; Al 4.35 0.84 -6.10; Al -2.58 -1.47 -6.95; Al 2.58 -1.48 -6.95; Al 5.98 -0.89 4.56; Al 6.04 -1.00 -4.56; Al -7.66 -0.04 0.00; Ru 0.08 2.69 -7.66; Ru 0.01 2.83 7.65; Ru -0.01 -5.47 6.09; Ru 0.04 -5.60 -6.10; Al -2.50 2.68 -7.63; Al 0.87 -3.63 7.64; Al 2.67 2.68 -7.63; Al 0.84 0.53 8.47; Al -2.57 2.82 7.64; Al 0.90 0.36 -8.48; Al 2.60 2.82 7.64; Al 0.95 -3.76 -7.63; Al -5.99 0.84 -6.10; Al -0.86 4.97 -6.95; Al -6.04 0.97 6.08; Ru -1.72 -3.62 7.65; Al -0.91 5.11 6.93; Ru -1.75 0.51 8.47; Ru -1.70 0.37 -8.50; Ru -1.64 -3.75 -7.65; Ru 5.13 -1.34 6.92; Ru -5.20 -1.34 6.92; Ru -5.15 -1.47 -6.94; Ru 5.18 -1.47 -6.94; Ru 3.45 -3.62 7.65; Ru 3.42 0.51 8.47; Ru 3.47 0.37 -8.50; Ru 3.52 -3.75 -7.65; Al -4.27 0.37 -8.48; Al -4.32 0.53 8.47; Al -0.97 -1.81 9.33; Al -0.91 -1.94 -9.35; Ru 1.63 -1.80 9.35; Ru 1.66 -1.97 -9.41; Ru -3.53 -1.80 9.35; Al -0.67 2.21 -9.94; Ru -3.50 -1.97 -9.41; Al -0.80 2.38 9.97; Al 4.20 -1.81 9.33; Al 6.01 0.53 8.47; Al 0.81 4.50 -9.35; Al 6.07 0.37 -8.48; Al 0.76 4.64 9.33; Al 4.25 -1.94 -9.35; Ru 1.88 2.22 -10.04; Ru 1.77 2.40 10.05; Ru -1.78 4.47 -9.41; Ru -1.81 4.65 9.35; Ru -3.29 2.22 -10.04; Ru 0.04 -4.05 10.05; Ru -0.10 -0.01 10.86; Ru -3.40 2.40 10.05; Ru 0.16 -4.22 -10.04; Ru 0.00 -0.15 -10.92; Ru -6.86 0.37 -8.50; Ru -6.91 0.51 8.47; Al 2.51 0.00 10.80; Al 2.64 -4.06 9.97; Al -2.66 0.00 10.80; Al -2.56 -0.19 -10.83; Al 4.50 2.22 -9.93; Al 2.61 -0.19 -10.83; Al 4.37 2.39 9.97; Al 2.78 -4.23 -9.94; Ru 5.06 -0.01 10.86; Ru -5.27 -0.01 10.86; Ru 5.16 -0.15 -10.92; Ru -5.17 -0.15 -10.92; Al 0.85 -2.15 11.96; Al 0.77 1.86 -12.19; Ru -1.73 -2.19 12.09; Ru -1.78 1.90 -12.14; Al -0.83 6.26 -10.83; Ru 3.39 1.90 -12.14; Ru 3.44 -2.19 12.09; Ru -0.01 4.26 12.09; Al -4.32 -2.15 11.96; Al -2.60 4.29 11.96; Al -0.95 -4.59 -12.19; Ru 1.67 -4.54 -12.14; Al -4.39 1.86 -12.19; Al 7.68 0.00 10.80"}, "run_times": ["relaxations with the learned potential PET-MAD, which propose the guest's sites, 3 runs (128 to 180 atoms): 42 to 299 s each on 16 vCPUs (AMD EPYC, Intel Xeon).", "r²SCAN relaxation, 11 runs (128 to 180 atoms): 93 to 931 s each on 8 vCPUs (AMD EPYC, Intel Xeon).", "r²SCAN single point, with a search for lower electronic states, in the DFT code, 10 runs (128 to 180 atoms): 162 to 2,386 s each on 16 vCPUs (AMD EPYC, Intel Xeon).", "PBEsol stresses of the perfect crystal, for its lattice, in the DFT code (2 atoms): 5 s on 16 vCPUs (AMD EPYC).", "PBEsol single point, with a search for lower electronic states, in the DFT code (128 atoms): 120 s on 16 vCPUs (Intel Xeon).", "PBEsol single point, with a search for lower electronic states, in the DFT code, 3 runs (128 to 180 atoms): 17 to 27 s each on one H200.", "RPBE stresses of the perfect crystal, for its lattice, in the DFT code (2 atoms): 5 s on 16 vCPUs (AMD EPYC).", "RPBE single point, with a search for lower electronic states, in the DFT code (128 atoms): 109 s on 16 vCPUs (AMD EPYC).", "RPBE single point, with a search for lower electronic states, in the DFT code, 3 runs (128 to 180 atoms): 21 to 36 s each on one H100.", "PBEsol single point, with a search for lower electronic states, in the DFT code, 2 runs (180 atoms): 26 to 27 s each on one H100.", "RPBE single point, with a search for lower electronic states, in the DFT code, 2 runs (180 atoms): 19 to 36 s each on one H200.", "r²SCAN relaxation (180 atoms): 804 s on 16 vCPUs (AMD EPYC).", "r²SCAN relaxation, 4 runs (180 atoms): 25 to 33 s each on one H100.", "r²SCAN single point, with a search for lower electronic states, in the DFT code (180 atoms): 51 s on one H200.", "r²SCAN single point, with a search for lower electronic states, in the DFT code (180 atoms): 43 s on one H100."]}